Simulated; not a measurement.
{"material": "Zn(0001) on Re-ended ReB₂(0001) (rhenium diboride structure)", "family": "metal films on borides", "design": {"metal": "Zn(0001)", "substrate": "ReB2(0001):Re"}, "interface": "Zn(0001) on Re-ended ReB₂(0001) (rhenium diboride structure)", "metal_structure": "hcp", "model": "A clean film on a clean face, at 0 K. It is strained to a common cell with at least six of its atoms to a layer, and never to a smaller one or a multiple of that, even where the two lattices match, so it usually meets the face at many different sites. The work of adhesion is the work to part them, or twice the metal's surface energy if that is less. The contact angle follows from it by the Young–Dupré equation.", "method": "r²SCAN+rVV10 with PAW at 450 eV, in the DFT code. The learned potential PET-MAD searched for the face's reconstruction and the film's placing, and DFT relaxed the lowest that it found, with the ceramic's lower half held and the film's outer layers rigid. There is no dipole correction. Each material's crystal and surface energy, and an insulator's band edges, were calculated once beforehand, and aren't among this design's timed runs.", "check_against_measurements": {"summary": "The work of adhesion was compared with published wetting, mostly read at second hand (Samsonov 1973, Passerone 2006 and 2007, and others). Nearly all is of liquid drops, whose works were divided by 0.78, the median ratio of the liquids' measured tensions to the calculated surface energies. On 18 pairs, changes were 1.21 J/m² off, against 1.36 for predicting none. All 18 were calculated to wet fully, though 13 were measured at over 90°, perhaps on oxidised faces. Each value is then twice the metal's surface energy, whatever the substrate. With one disputed pair, Cu on TiB₂, the method is no better than predicting no change. The height is unchecked. Those pairs are all on TiB₂, ZrB₂ and HfB₂, so the other borides are unchecked, as are films of Sb, Bi and compounds.", "properties": {"work of adhesion": {"bar": "missed, with an error in a change of 1.21 J/m² where at most 0.45 was allowed, and 55% of signs right where 80% were needed", "least_change_taken_as_resolved": "1.3 J/m²"}}}, "warnings": ["This face's ending names its highest atoms, or an ionic crystal's highest cation, which needn't make up its whole outer plane."], "work_of_adhesion_J_per_m2": 1.15, "work_to_part_J_per_m2": 3.06, "work_to_part_before_sides_relax_J_per_m2": 3.31, "work_to_part_by_PET_MAD_J_per_m2": 3.22, "given_back_as_sides_relax_J_per_m2": {"film": 0.18, "ceramic": 0.06}, "contact_angle_degrees": 0, "metal_surface_energy_J_per_m2": 0.58, "ceramic_surface_energy_mean_of_both_faces_J_per_m2": 4.27, "first_layer_above_highest_ceramic_atom_angstrom": 2.28, "first_layer_to_nearest_ceramic_atom": {"Zn–Re": {"least_angstrom": 2.58, "mean_angstrom": 2.64, "film_atoms": 9, "film_atoms_near_the_least": 9, "near_means_within_angstrom": 0.35}, "Zn–B": {"least_angstrom": 3.65, "mean_angstrom": 3.9, "film_atoms": 9, "film_atoms_near_the_least": 7, "near_means_within_angstrom": 0.35}}, "in_the_top_angstrom_of_a_cell_of_the_bare_face": "1 Re", "area_angstrom2": 50.9, "film_principal_strains": [-0.0238, -0.0238], "angle_as_laid_between_film_shortest_in_plane_bond_and_face_shortest_repeat_degrees": 19.1, "k_mesh": [4, 4, 1], "crystals": ["ReB₂ is indexed in P63/mmc, with a = 2.897 Å, c = 7.457 Å, as DFT relaxed it. It started from the Crystallography Open Database's entry 2310090, which PET-MAD relaxed first."], "structure_relaxed_by_PET_MAD": {"cell_angstrom": [[-1.449, 7.527, 0.0], [-7.243, 2.509, 0.0], [0.0, 0.0, 33.77]], "elements": ["Re", "Re", "Re", "Re", "Re", "Re", "Re", "B", "B", "B", "B", "B", "B", "B", "B", "B", "B", "B", "B", "B", "B", "Re", "Re", "Re", "Re", "Re", "Re", "Re", "B", "B", "B", "B", "B", "B", "B", "B", "B", "B", "B", "B", "B", "B", "Re", "Re", "Re", "Re", "Re", "Re", "Re", "B", "B", "B", "B", "B", "B", "B", "B", "B", "B", "B", "B", "B", "B", "Re", "Re", "Re", "Re", "Re", "Re", "Re", "B", "B", "B", "B", "B", "B", "B", "B", "B", "B", "B", "B", "B", "B", "Zn", "Zn", "Zn", "Zn", "Zn", "Zn", "Zn", "Zn", "Zn", "Zn", "Zn", "Zn", "Zn", "Zn", "Zn", "Zn", "Zn", "Zn", "Zn", "Zn", "Zn", "Zn", "Zn", "Zn", "Zn", "Zn", "Zn", "Zn", "Zn", "Zn", "Zn", "Zn", "Zn", "Zn", "Zn", "Zn"], "positions_angstrom": [[-1.425, 4.224, 18.292], [-5.85, 6.687, 18.29], [-7.256, 4.127, 18.292], [-4.35, 4.174, 18.359], [-7.221, 9.149, 18.289], [-2.855, 1.685, 18.294], [-2.939, 6.716, 18.294], [-2.9, 3.352, 16.893], [-7.254, 5.833, 16.867], [-1.452, 0.831, 16.842], [-5.788, 3.334, 16.892], [-1.463, 5.864, 16.866], [-5.78, 8.36, 16.866], [-4.36, 5.843, 16.894], [-1.457, 4.181, 16.141], [-5.796, 6.681, 16.14], [-7.241, 4.173, 16.139], [-4.349, 4.178, 16.18], [-7.242, 9.2, 16.139], [-2.898, 1.677, 16.139], [-2.908, 6.684, 16.14], [-2.902, 3.348, 14.635], [-7.245, 5.85, 14.625], [-1.45, 0.833, 14.62], [-5.79, 3.344, 14.635], [-1.452, 5.853, 14.625], [-5.794, 8.362, 14.625], [-4.349, 5.846, 14.635], [-1.451, 4.18, 13.112], [-5.796, 6.688, 13.112], [-7.244, 4.179, 13.111], [-4.348, 4.179, 13.115], [-7.245, 9.198, 13.112], [-2.899, 1.672, 13.111], [-2.901, 6.688, 13.111], [-2.9, 3.345, 12.4], [-7.245, 5.853, 12.396], [-1.451, 0.835, 12.394], [-5.796, 3.344, 12.4], [-1.451, 5.853, 12.396], [-5.797, 8.362, 12.396], [-4.348, 5.852, 12.4], [-1.449, 4.182, 10.878], [-5.794, 6.691, 10.878], [-7.243, 4.182, 10.878], [-4.346, 4.182, 10.878], [-7.243, 9.2, 10.878], [-2.897, 1.673, 10.878], [-2.897, 6.691, 10.878], [-2.897, 3.345, 9.368], [-7.243, 5.854, 9.368], [-1.448, 0.836, 9.368], [-5.794, 3.345, 9.368], [-1.448, 5.854, 9.368], [-5.794, 8.363, 9.368], [-4.346, 5.854, 9.368], [-1.448, 4.182, 8.676], [-5.794, 6.69, 8.676], [-7.243, 4.182, 8.676], [-4.345, 4.182, 8.676], [-7.243, 9.2, 8.676], [-2.897, 1.672, 8.676], [-2.897, 6.69, 8.676], [-2.896, 3.345, 7.167], [-7.242, 5.854, 7.167], [-1.448, 0.836, 7.167], [-5.794, 3.345, 7.167], [-1.448, 5.854, 7.167], [-5.794, 8.363, 7.167], [-4.345, 5.854, 7.167], [-2.896, 5.017, 5.5], [-7.242, 7.526, 5.5], [-1.448, 2.508, 5.5], [-5.794, 5.017, 5.5], [-8.691, 10.036, 5.5], [-4.345, 2.508, 5.5], [-4.345, 7.526, 5.5], [-4.345, 4.181, 5.547], [-1.448, 4.181, 5.547], [-2.896, 1.672, 5.547], [-7.242, 4.181, 5.547], [-2.896, 6.69, 5.547], [-7.242, 9.199, 5.547], [-5.793, 6.69, 5.547], [-12.736, 11.741, 20.596], [-10.149, 10.878, 20.536], [-15.003, 12.754, 20.584], [-11.886, 9.12, 20.594], [-9.605, 8.207, 20.62], [-14.497, 10.036, 20.488], [-13.056, 14.217, 21.502], [-10.807, 13.265, 20.593], [-15.346, 15.189, 20.591], [-14.026, 11.472, 22.94], [-11.614, 10.608, 23.032], [-9.2, 9.759, 23.003], [-13.509, 8.915, 22.924], [-11.116, 8.152, 23.619], [-8.731, 7.242, 23.002], [-14.57, 13.936, 23.623], [-12.056, 13.067, 23.621], [-9.671, 12.278, 23.02], [-12.592, 11.719, 25.899], [-10.177, 10.882, 25.899], [-15.006, 12.555, 25.899], [-12.109, 9.21, 25.899], [-9.694, 8.373, 25.899], [-14.523, 10.046, 25.899], [-13.075, 14.228, 25.899], [-10.66, 13.391, 25.899], [-15.489, 15.064, 25.899], [-14.04, 11.44, 28.27], [-11.626, 10.604, 28.27], [-9.212, 9.767, 28.27], [-13.557, 8.931, 28.27], [-11.143, 8.094, 28.27], [-8.729, 7.258, 28.27], [-14.523, 13.949, 28.27], [-12.109, 13.113, 28.27], [-9.694, 12.276, 28.27]]}, "structure_relaxed_by_DFT": {"cell_angstrom": [[-1.449, 7.527, 0.0], [-7.243, 2.509, 0.0], [0.0, 0.0, 33.77]], "elements": ["Re", "Re", "Re", "Re", "Re", "Re", "Re", "B", "B", "B", "B", "B", "B", "B", "B", "B", "B", "B", "B", "B", "B", "Re", "Re", "Re", "Re", "Re", "Re", "Re", "B", "B", "B", "B", "B", "B", "B", "B", "B", "B", "B", "B", "B", "B", "Re", "Re", "Re", "Re", "Re", "Re", "Re", "B", "B", "B", "B", "B", "B", "B", "B", "B", "B", "B", "B", "B", "B", "Re", "Re", "Re", "Re", "Re", "Re", "Re", "B", "B", "B", "B", "B", "B", "B", "B", "B", "B", "B", "B", "B", "B", "Zn", "Zn", "Zn", "Zn", "Zn", "Zn", "Zn", "Zn", "Zn", "Zn", "Zn", "Zn", "Zn", "Zn", "Zn", "Zn", "Zn", "Zn", "Zn", "Zn", "Zn", "Zn", "Zn", "Zn", "Zn", "Zn", "Zn", "Zn", "Zn", "Zn", "Zn", "Zn", "Zn", "Zn", "Zn", "Zn"], "positions_angstrom": [[-1.416, 4.222, 18.279], [-5.846, 6.699, 18.278], [-7.248, 4.142, 18.269], [-4.344, 4.184, 18.339], [-7.224, 9.155, 18.278], [-2.859, 1.689, 18.267], [-2.93, 6.718, 18.268], [-2.9, 3.361, 16.873], [-7.252, 5.84, 16.847], [-1.449, 0.838, 16.825], [-5.78, 3.342, 16.874], [-1.458, 5.871, 16.849], [-5.776, 8.364, 16.848], [-4.357, 5.846, 16.873], [-1.454, 4.187, 16.125], [-5.796, 6.685, 16.125], [-7.234, 4.175, 16.119], [-4.346, 4.183, 16.155], [-7.237, 9.203, 16.125], [-2.896, 1.684, 16.118], [-2.908, 6.687, 16.119], [-2.901, 3.352, 14.614], [-7.243, 5.853, 14.606], [-1.448, 0.837, 14.601], [-5.786, 3.346, 14.614], [-1.45, 5.856, 14.607], [-5.792, 8.365, 14.606], [-4.349, 5.848, 14.614], [-1.449, 4.182, 13.103], [-5.795, 6.691, 13.103], [-7.241, 4.181, 13.103], [-4.346, 4.182, 13.103], [-7.243, 9.2, 13.103], [-2.898, 1.675, 13.103], [-2.9, 6.69, 13.103], [-2.897, 3.346, 12.377], [-7.243, 5.854, 12.374], [-1.448, 0.836, 12.374], [-5.794, 3.345, 12.377], [-1.449, 5.855, 12.375], [-5.794, 8.363, 12.374], [-4.346, 5.854, 12.377], [-1.449, 4.182, 10.878], [-5.794, 6.691, 10.878], [-7.243, 4.182, 10.878], [-4.346, 4.182, 10.878], [-7.243, 9.2, 10.878], [-2.897, 1.673, 10.878], [-2.897, 6.691, 10.878], [-2.897, 3.345, 9.368], [-7.243, 5.854, 9.368], [-1.448, 0.836, 9.368], [-5.794, 3.345, 9.368], [-1.448, 5.854, 9.368], [-5.794, 8.363, 9.368], [-4.346, 5.854, 9.368], [-1.448, 4.182, 8.676], [-5.794, 6.69, 8.676], [-7.243, 4.182, 8.676], [-4.345, 4.182, 8.676], [-7.243, 9.2, 8.676], [-2.897, 1.672, 8.676], [-2.897, 6.69, 8.676], [-2.896, 3.345, 7.167], [-7.242, 5.854, 7.167], [-1.448, 0.836, 7.167], [-5.794, 3.345, 7.167], [-1.448, 5.854, 7.167], [-5.794, 8.363, 7.167], [-4.345, 5.854, 7.167], [-2.896, 5.017, 5.5], [-7.242, 7.526, 5.5], [-1.448, 2.508, 5.5], [-5.794, 5.017, 5.5], [-8.691, 10.036, 5.5], [-4.345, 2.508, 5.5], [-4.345, 7.526, 5.5], [-4.345, 4.181, 5.547], [-1.448, 4.181, 5.547], [-2.896, 1.672, 5.547], [-7.242, 4.181, 5.547], [-2.896, 6.69, 5.547], [-7.242, 9.199, 5.547], [-5.793, 6.69, 5.547], [-12.718, 11.723, 20.572], [-10.15, 10.873, 20.471], [-15.037, 12.706, 20.586], [-11.912, 9.166, 20.588], [-9.598, 8.218, 20.575], [-14.491, 10.038, 20.497], [-13.047, 14.217, 21.086], [-10.744, 13.25, 20.582], [-15.375, 15.186, 20.583], [-14.023, 11.435, 22.952], [-11.598, 10.595, 22.993], [-9.19, 9.762, 22.95], [-13.533, 8.927, 22.976], [-11.104, 8.114, 23.139], [-8.704, 7.249, 22.958], [-14.53, 13.934, 23.137], [-12.065, 13.083, 23.141], [-9.671, 12.264, 22.986], [-12.562, 11.703, 25.397], [-10.147, 10.866, 25.397], [-14.976, 12.539, 25.397], [-12.079, 9.194, 25.397], [-9.664, 8.357, 25.397], [-14.493, 10.03, 25.397], [-13.044, 14.212, 25.397], [-10.63, 13.376, 25.397], [-15.459, 15.048, 25.397], [-14.01, 11.424, 27.768], [-11.596, 10.588, 27.768], [-9.181, 9.751, 27.768], [-13.527, 8.915, 27.768], [-11.113, 8.078, 27.768], [-8.699, 7.242, 27.768], [-14.493, 13.933, 27.768], [-12.079, 13.097, 27.768], [-9.664, 12.26, 27.768]]}, "work_of_adhesion_is_capped": "The calculated work to part is larger than the metal's own work of cohesion, so the work of adhesion is the latter. The work to part is the interface's, and a margin of under about 0.1 J/m² doesn't settle which would break first.", "run_times": ["search of a film's placings with PET-MAD (120 atoms): 94 s on 16 vCPUs (AMD EPYC).", "r²SCAN+rVV10 relaxation of a slab, 5 runs (36 to 120 atoms): 59 to 2,179 s each on 16 vCPUs (AMD EPYC, Intel Xeon)."]}